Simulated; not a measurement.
{"formula": "Y6MgIn5", "space_group": "Cmmm", "property": "Bader charges", "method": {"name": "r²SCAN, with Bader's analysis of the density", "program": "our DFT code", "known_error": "In our tests on over 100 crystals, our DFT code's and VASP's mean charges of an element differed by 0.01 e in the median, and by about 0.3 e at most, in perchlorates, where our DFT code's match a calculation with all the electrons."}, "notes": ["Sites are numbered by element in the order of the structure's list, and are given only where an element's atoms differ by 0.05 e or more.", "A Bader charge is not an oxidation state: in a salt it's usually smaller, and in an alloy it also counts how the atoms share the space.", "Our own script averages the atoms' charges, and gives any maximum of the density on a bond between two like atoms of a non-metal or metalloid to those atoms.", "Electrons between the atoms, as in an electride, count as an atom's unless the density has a maximum there."], "values": {"mean_charges_e": {"Y": 1.36, "Mg": 0.39, "In": -1.71}, "charges_of_unlike_sites_e": {"In1": -1.76, "In2": -1.97, "In3": -1.43}, "mean_basin_volumes_Å3": {"Y": 19.1, "Mg": 17.6, "In": 37.1}}, "structure": {"cell": {"a": 5.293, "b": 15.945, "c": 7.53}, "sites": [["Y", "4k", 0, 0, 0.2555], ["Y", "8n", 0, 0.331, 0.2484], ["Mg", "2b", 0.5, 0, 0], ["In", "2c", 0.5, 0, 0.5], ["In", "4i", 0, 0.1589, 0], ["In", "4j", 0, 0.1663, 0.5]], "relaxed_in": "r²SCAN", "starting_structure": "a calculated one from the Alexandria database"}, "ground_state": {"method": "r²SCAN", "program": "our DFT code", "energy_above_hull_meV_per_atom": 31, "magnetic_order": "none"}, "run_times": {"this_property": ["Our DFT code, r²SCAN single point with Bader charges (12 atoms, 320 k-points): 11 s on 16 vCPUs (AMD EPYC)."]}}